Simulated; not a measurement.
{"formula": "C18H8N5S2", "space_group": "P2_1/m", "property": "plasma frequency and Fermi velocity", "method": {"name": "r²SCAN+rVV10", "program": "The DFT code and BoltzTraP2 26.3.1", "known_error": "In our tests on 28 metals, its plasma frequencies missed the measured ones by 13% in the median and were mostly too high, most of all in the magnets Fe and FeSn, at 1.7 and 2.6 times the measured."}, "notes": ["BoltzTraP2 interpolated the bands from 249 irreducible k-points. The sums over the Fermi surface are at 300 K, without spin–orbit coupling. The plasma frequency is Drude's, unscreened. All electrons are taken to have one mean free path λ, which isn't calculated. Correlations that make electrons heavier are left out.", "These are the figures of the magnetic order that is given, and can change much with that order.", "The remaining notes are on the crystal's structure and ground state.", "Without a U, r²SCAN+rVV10 can turn an insulating salt or complex with moments into a metal."], "caution": "Some of these results are doubtful; see the notes after them.", "structure": {"cell": {"a": 3.693, "b": 12.375, "c": 16.222, "beta": 97.47}, "sites": [["C", "2e", 0.1206, 0.25, 0.2761], ["C", "2e", 0.2878, 0.25, 0.2024], ["C", "2e", 0.6117, 0.25, 0.0542], ["C", "2e", 0.7804, 0.25, 0.9812], ["C", "4f", 0.0289, 0.1533, 0.314], ["C", "4f", 0.1299, 0.6541, 0.0584], ["C", "4f", 0.3691, 0.1513, 0.1638], ["C", "4f", 0.3979, 0.1929, 0.6493], ["C", "4f", 0.4565, 0.6932, 0.4896], ["C", "4f", 0.4732, 0.6511, 0.9076], ["C", "4f", 0.4701, 0.1353, 0.5791], ["H", "4f", 0.3009, 0.0751, 0.1908], ["H", "4f", 0.4115, 0.5748, 0.9356], ["H", "4f", 0.394, 0.6503, 0.5441], ["H", "4f", 0.4719, 0.0479, 0.5802], ["N", "2e", 0.2776, 0.25, 0.7936], ["N", "4f", 0.0486, 0.5776, 0.0931], ["N", "4f", 0.0494, 0.5735, 0.6548], ["S", "4f", 0.3152, 0.1389, 0.7433]], "relaxed_in": "r²SCAN+rVV10", "starting_structure": "a measured one from the Crystallography Open Database"}, "values": {"plasma_frequency_eV": 0.75, "rms_fermi_velocity_1e5_m_per_s": 1.45, "resistivity_times_mean_free_path_1e-16_ohm_m2": 131, "lowest_plasma_frequency_eV": 0.09, "highest_plasma_frequency_eV": 1.3, "resistivity_times_mean_free_path_along_best_axis_1e-16_ohm_m2": 44.3, "resistivity_times_mean_free_path_along_worst_axis_1e-16_ohm_m2": null, "spin_polarisation_of_current_percent": 17}, "ground_state": {"method": "r²SCAN+rVV10", "program": "dft", "energy_above_hull_meV_per_atom": 371, "magnetic_order": "ferromagnetic", "kind_of_order_is_decided_in_this_method": false}, "notes_on_the_results": {"notes": ["The plasma frequency is 1.30 eV along a, 0.10 along b and 0.09 normal to the ab plane, with a root mean square of 0.75.", "The resistivity times λ is 44.3 × 10⁻¹⁶ Ω m² along a, 5500 along b and 6100 normal to the ab plane, with a harmonic mean of 131. A product of over 999 isn't given as a value, since it is only rough, and the k-mesh's noise can make it far too low.", "The mean plasma frequency is 0.58 eV for the majority spin and 0.48 eV for the minority spin, which add in squares. In these sums the two spins have 0.08 and 0.03 states per eV and atom, with root-mean-square velocities of 1.30 and 1.81 × 10⁵ m/s. With one relaxation time, the current's spin polarisation is 17%, in favour of the majority spin.", "A plasma frequency under 0.2 eV may be mostly the k-mesh's noise.", "Its free electrons move almost only along one direction. Such a metal often opens a gap by a Peierls distortion, which needs a larger cell or less symmetry than the relaxation allows.", "The remaining notes are on the crystal's structure and ground state.", "Its volume ends 6% smaller than in the measured structure from which it began. The calculation leaves out thermal and zero-point expansion.", "The magnetic order is undecided, since no order with opposed spins was tried. DFT often gives a metal weak moments that the real one lacks, so this one's may not be real.", "The ground state's Fermi level lies about 0.2 eV above a gap of about 0.9 eV, with 2 electrons between them for every 66 atoms, and about 0.9 eV below a gap of about 1.5 eV, with 6 holes between them for every 66 atoms."]}, "run_times": {"this_property": ["r²SCAN+rVV10 single point with band energies, 5 runs (66 atoms, 126 k-points, spin-polarised): from 61 s (bands at 44 k-points) to 11 min (bands at 249 k-points) on 16 vCPUs, summing to 20 min.", "BoltzTraP2, band interpolation and Boltzmann transport, 3 runs (66 atoms, 6 bands): from 3 s (44 irreducible k-points) to 4 s (249 irreducible k-points) on 4 vCPUs (Intel Xeon), summing to 10 s.", "Together these used 5.3 vCPU-hours."]}}